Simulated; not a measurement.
{"formula": "NiRh4Zn3", "space_group": "Pmmm", "property": "relaxed structure and formation energy", "method": {"name": "r²SCAN", "program": "dft", "known_error": "On magnetic metals in our tests, it missed measured formation enthalpies by 0.08 eV per atom and volumes by 2% on average. Its competing phases and elements may have used any of our builds. Put on one zero, their energies agreed within 0.13 meV per atom in nine of ten, but about one magnetic run in fifty ended in another state."}, "notes": ["A learned potential took the relaxation's first steps, and DFT finished it. No distortion of lower symmetry was looked for, except any that an order of spins or orbitals brings, so the crystal may be unstable against one.", "The hull is built from a list of measured and predicted phases of these elements, in the same method. Most of those were relaxed by a learned potential and then loosely by DFT, which in a few left the potential's cell as it was.", "In our tests the cohesive energies of 22 transition metals missed by 0.4 eV per atom on average, and a compound carries its elements' errors in proportion.", "The states at the Fermi level are averaged over about 0.1 eV.", "A label such as Rh1 counts that element's sites, in the structure's order.", "The formation energy is relative to ferromagnetic fcc Ni, fcc Rh and hcp Zn.", "Our list of phases has no other structure of this formula, so none was compared.", "r²SCAN can give a metal moments that are too large, or that the real one lacks, and can choose the wrong order."], "values": {"formation_energy_eV_per_atom": -0.296, "energy_above_hull_meV_per_atom": 32, "cohesive_energy_eV_per_atom": 4.15, "band_gap_eV": 0.0, "states_at_fermi_level_per_eV_per_atom": 0.61, "unenhanced_sommerfeld_coefficient_mJ_per_K2_per_mol_of_atoms": 1.43, "density_g_per_cm3": 10.55, "volume_Å3_per_atom": 13.11, "magnetic_order": "antiferromagnetic", "kind_of_order_is_decided_in_this_method": true, "net_moment_μB_per_formula_unit": 0.0, "dimensions_of_bonding": 3, "is_polar": false, "nearest_neighbours_Å": {"Ni–Rh": 2.54, "Rh–Zn": 2.57}, "neighbours": {"Ni": "8 Rh (4 at 2.54 and 4 at 2.57 Å), 4 Zn at 2.96 Å and 2 Ni at 2.98 Å", "Rh1": "4 Zn at 2.57 Å, 4 Ni at 2.57 Å and 6 Rh (4 at 2.94 and 2 at 2.98 Å)", "Rh2": "8 Zn (4 at 2.57 and 4 at 2.58 Å) and 6 Rh (2 at 2.98 and 4 at 3.00 Å)", "Rh3": "2 Ni at 2.54 Å, 6 Zn (4 at 2.57 and 2 at 2.61 Å) and 6 Rh (2 at 2.94, 2 at 2.98 and 2 at 3.00 Å)", "Zn1": "8 Rh (4 at 2.57 and 4 at 2.61 Å) and 6 Zn (4 at 2.97 and 2 at 2.98 Å)", "Zn2": "8 Rh (6 at 2.57 and 2 at 2.58 Å), 2 Ni at 2.96 Å and 4 Zn (2 at 2.97 and 2 at 2.98 Å)"}, "lowest_mixture_of_other_formulas": [{"formula": "RhZn", "space_group": "Pm-3m", "share_of_atoms": 0.75, "formation_energy_eV_per_atom": -0.436, "structure_is_from": "the Materials Project"}, {"formula": "Ni4Rh", "space_group": "I4/m", "share_of_atoms": 0.156, "formation_energy_eV_per_atom": -0.002, "structure_is_from": "Alexandria"}, {"formula": "Rh", "share_of_atoms": 0.094}], "energy_above_that_mixture_meV_per_atom": 32}, "structure": {"cell": {"a": 2.975, "b": 4.193, "c": 8.405}, "sites": [["Ni", "1a", 0, 0, 0], ["Rh", "1f", 0.5, 0.5, 0], ["Rh", "1h", 0.5, 0.5, 0.5], ["Rh", "2s", 0.5, 0, 0.2445], ["Zn", "1c", 0, 0, 0.5], ["Zn", "2r", 0, 0.5, 0.249]], "relaxed_in": "r²SCAN", "before_relaxation": {"source": "a calculated one from the Alexandria database", "space_group": "Pmmm", "cell": {"a": 3.027, "b": 4.236, "c": 8.477}, "sites": [["Ni", "1a", 0, 0, 0], ["Rh", "1f", 0.5, 0.5, 0], ["Rh", "1h", 0.5, 0.5, 0.5], ["Rh", "2s", 0.5, 0, 0.2415], ["Zn", "1c", 0, 0, 0.5], ["Zn", "2r", 0, 0.5, 0.2492]]}}, "run_times": {"relaxation_and_ground_state": ["The learned potential PET-OMat, first guess at the structure, which DFT may not use (8 atoms): 9 s on 4 vCPUs (AMD EPYC).", "r²SCAN single point, 10 runs: from 9 s (8 atoms, 288 k-points, light settings) to 44 s (16 atoms, 144 k-points, spin-polarised, light settings) on 4 vCPUs (AMD EPYC), summing to 3.7 min.", "r²SCAN single point, 11 runs (spin-polarised): from 13 s (16 atoms, 144 k-points, light settings) to 41 s (16 atoms, 432 k-points) on 16 vCPUs (AMD EPYC), summing to 3.9 min.", "r²SCAN relaxation, 3 runs (spin-polarised): from 19 s (8 atoms, 378 k-points, 6 steps) to 45 s (16 atoms, 432 k-points, 4 steps) on 16 vCPUs (AMD EPYC), summing to 87 s.", "r²SCAN single point with band energies (16 atoms, 432 k-points, bands at 222 k-points, spin-polarised): 61 s on 16 vCPUs (AMD EPYC).", "Together these used 2.0 vCPU-hours."]}}